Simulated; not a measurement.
{"formula": "Li3Ti2V2O8", "space_group": "C2/m", "property": "magnetic ground state among collinear orders", "method": {"name": "r²SCAN+U (U = 1.4 eV on Ti and 1 eV on V)", "program": "dft", "known_error": "On oxides and halides with a U in our tests, it told rightly whether a magnet has a net moment or is an antiferromagnet in 158 of 184, missed measured ordered moments by 0.3 μB on average, and gave an order to 10 of 11 that really have none. Its competing phases and elements may have used any of our builds. Put on one zero, their energies agreed within 0.13 meV per atom in nine of ten, but about one magnetic run in fifty ended in another state."}, "notes": ["The moments are spins alone, and a site's is that within a sphere whose radius is about 0.4 of its atom's shortest bond.", "A label such as V1 counts that element's sites, in the structure's order.", "In our tests on oxides, the gap in r²SCAN with a U missed measured ones by 0.5 eV on average, and was about as often too wide as too narrow."], "caution": "Some of these results are doubtful; see the notes after them.", "values": {"magnetic_order": "antiferromagnetic", "kind_of_order_is_decided_in_this_method": true, "net_moment_μB_per_formula_unit": 0.0, "site_moments_μB": {"V1": [1.4, -1.4], "V2": [1.94, -1.94]}, "list_of_orders": [{"order": "the ground state's order (spins opposed in all of the V1–V2 pairs at 2.96 Å, none at 5.10 Å and 2/3 of the V1–V1 pairs at 5.91 Å)", "energy_meV_per_magnetic_atom": -25}, {"order": "spins opposed in half of the V1–V2 pairs at 2.96 Å, half at 5.10 Å and half of the V1–V1 pairs at 5.91 Å", "energy_meV_per_magnetic_atom": -25}, {"order": "spins opposed in all of the V1–V2 pairs at 2.96 Å, half at 5.10 Å and half of the V1–V1 pairs at 5.91 Å", "energy_meV_per_magnetic_atom": -21}, {"order": "parallel spins", "energy_meV_per_magnetic_atom": 0}]}, "structure": {"cell": {"a": 10.205, "b": 5.916, "c": 5.952, "beta": 125.9}, "sites": [["Li", "2a", 0, 0, 0], ["Li", "4f", 0.25, 0.25, 0.5], ["Ti", "4e", 0.25, 0.25, 0], ["V", "2b", 0, 0.5, 0], ["V", "2d", 0, 0.5, 0.5], ["O", "4i", 0.2495, 0, 0.2283], ["O", "4i", 0.2533, 0, 0.7797], ["O", "8j", 0.0116, 0.2676, 0.7747]], "relaxed_in": "r²SCAN+U (U = 1.4 eV on Ti and 1 eV on V)", "starting_structure": "a calculated one from the Materials Project"}, "ground_state": {"method": "r²SCAN+U", "program": "dft", "energy_above_hull_meV_per_atom": 62}, "notes_on_the_results": {"notes": ["By their coarse meshes of k-points, the list's energies can be several meV off.", "Spins are opposed in all of the V1–V2 pairs at 2.98 Å. The spins form alternating (1 0 −1) layers, 3.0 Å apart.", "This is the lowest state found from 12 collinear starts. The list's distances and energies, per V, are from rougher runs with fewer k-points, on the structure relaxed from parallel spins. With the two compared states relaxed and with the full k-points, this state lies 29 meV per V below parallel spins. The list leaves out further states, from −20 up.", "The electrons with a U may settle in several states, and this is the lowest that a search found in this cell."]}}